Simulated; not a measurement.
{"subject": "A step of wet etching: the Si–N bond of SiF₃–N(CH₃)₂, attacked in water by water, with 3 further water molecules", "context": "The cluster is a free molecule that stands for one site of SiCN, with no lattice to hold it. The etchant is met in rinses and every aqueous bath. Clusters and etchants are crossed systematically, so this needn't be a workable etch, and one step's rate isn't a film's etch rate.", "cluster_smiles": "C[N:2](C)[Si:1](F)(F)F", "etchant_smiles": "[OH2:3]", "numbered_atoms": "1 is the centre, 2 leaves it, and 3 or an atom like it attacks. Protons on N, O, S and halogens are free to move, so the names are of the starting forms.", "total_charge": 0, "method": {"search": "A learned potential (OrbMol-v2), with a correction for the solvent that we fitted to DFT, searched at random for the complexes, intermediates and saddles, with protons passing directly or by way of the other molecules. It kept only paths on which the named etchant breaks the named bond, though a water may bind the centre too, and which leave the cluster's other bonds whole. So an attack by another of the molecules, on another bond or on a capping group may be faster. Most of that search ran on a quicker network that we taught to copy the potential, which then refined the lowest. All structures are closed shells, so no path by way of radicals, or of the solid's own electrons and holes, was searched.", "structures_and_vibrations": "B3LYP-D4 in PySCF, in a C-PCM continuum of water with SMD's radii (but at least 2 Å for metals), then converged the lowest candidates, followed each saddle downhill to both its ends by relaxations in short steps, and gave the vibrations, by differences of its forces. Its basis is def2-SVP on H to F, and def2-TZVP on heavier atoms without the main groups' f functions, with diffuse functions on N, chalcogens and halogens. Every structure, vibration and energy here is from DFT or beyond. ", "energies": "Final energies are single points by PySCF, in the def2-TZVPD basis with density fitting, in SMD's continuum of water at 25 °C, with SMD18's radii for Br and I and at least 2 Å for each metal. Elements past Kr have def2's scalar-relativistic core potentials, and there is no other relativity, no spin–orbit coupling and no counterpoise correction. The second continuum is C-PCM, with 1.2 times the van der Waals radii (1.32 Å for H, and at least 2.4 Å for metals) and no surface tensions. The values in a vacuum are on the same structures. There most ions with two or more negative charges don't bind their last electrons, which only the basis holds in. CCSD(T) is a composite estimate of its basis limit in a vacuum, with ωB97M-V's solvation energy added: Hartree–Fock in quadruple zeta, MP2's correlation extrapolated from triple and quadruple zeta (both by PySCF), and Psi4's DLPNO-CCSD(T) less its local MP2 in triple zeta, with its normal cut-offs, but for a tight one on pairs and looser ones on triples. The bases are jun-cc-pV(n+d)Z for H, B to F and Al to Cl, cc-pwCVnZ for the d block, and aug-cc-pwCVnZ less its highest diffuse shell for the heavier p block, with core potentials from Cu on. The d block's outer cores and the heavier p block's d shells are correlated, and other cores are frozen. On 14 small reactions of ours, the local approximation was 0.014 eV (0.6% of their mean size) from canonical CCSD(T) on average, and at most 0.04 eV (3%), and bound every complex a little too weakly. ωB97M-V was repeated in def2-QZVPPD, as a check of the basis. Psi4 repeated ωB97M-V as a second code, with PCMSolver's IEF-PCM on the same spheres, in the median of five tilings. It began from PySCF's orbitals in a small basis, and took from PySCF SMD's surface tensions and any core potentials' integrals.", "charges_and_bond_orders": "Charges, Wiberg's bond orders (both in intrinsic atomic orbitals) and frontier levels are ωB97M-V's in SMD. Atoms are numbered by their lines in that point's own structure, and angles are in degrees.", "free_energies": "A free energy adds to each method's energy the zero-point and thermal terms of a rigid rotor and harmonic oscillator, with Grimme's free-rotor entropy for soft modes, at 1 mol/L. Each state is the lowest arrangement that was found for it, with no symmetry number or entropy of conformers, so values are for one bond. Changes of conformer and of hydrogen bonds, the moves of protons away from an intermediate's centre or within the reactants' and products' complexes, and a metal's uptake of water are all taken to be fast.", "barriers_and_rates": "The barrier is the largest rise in free energy along the path, from the separate reactants, their complex, or any intermediate that is reached before that rise's top. B3LYP-D4, with estimated thermal terms, judges which minima off the path are so reached. But where such a minimum seemed deep enough to raise the barrier, and its way in lay within about 30 kJ/mol of that top, ωB97M-V at 25 °C settles it for all methods. Every method's barrier is along the path that is lowest by ωB97M-V, which needn't be its own lowest. Rates are Eyring's, with no tunnelling or recrossing. The continuum is that of pure water at 25 °C at every temperature, which is a rough stand-in for a hot or concentrated bath, and its own entropy is counted in the energy. Bringing molecules together costs a gas's entropy here, so a barrier from the separate reactants probably grows too fast with temperature, by roughly 15 kJ/mol in 100 K, and these rates give no reliable activation energy."}, "known_errors": "These calculations missed their check against measurements, in every method. On 31 measured rates of molecules in water, ωB97M-V's barriers are 13 kJ/mol (17%) off on average, which is over a hundredfold in rate. It orders 49 of 53 clearly different pairs of molecules' rates rightly, but its differences are about as far off as the measured ones are large. Against 19 etch rates of Si, Ge and their compounds, each taken as one site's barrier, it's 27 kJ/mol (30%) off, and orders only 16 of 21 clear pairs rightly, so it doesn't predict selectivities. Its 22 activation energies are 30 kJ/mol (51%) too low on average. No molecule tested an oxidation, fluoride's attack on Si, or any bond of Si or Ge but Si–O, and nothing tested HfO₂, ZrO₂, a low-k film or any III–V compound but AlN. For Si–N bonds, ωB97M-V's barriers are 38 kJ/mol (40%) too low on average against six etch rates of silicon nitride, and they wrongly make it faster than silica in dilute HF. In our own tests, three new searches in place of the one, with an earlier and less thorough way of following them up, moved 102 barriers by 4 kJ/mol (6%) on average, 13 of them by over 10, and by at most 26. Converging and vibrating the structures again in a triple-zeta basis on every atom moved 21 smaller cases' barriers by 1.2 kJ/mol (1.4%) on average, and by at most 4. The forces leave out the grid's response. Adding it, on a finer grid, moved 34 structures' free energies by 0.3 kJ/mol on average (0.4% of a typical barrier), and by at most 3.", "separate_reactants": {"about": "The zero of every level is the cluster alone at 1 mol/L, and the etchant together with its waters at 13.8 mol/L, which is pure water's 55.3 shared among such clusters, each in the continuum.", "cluster": {"centre": "Si4", "centre's_charge": 2.07, "centre's_neighbours": [{"atoms": "Si4–N2", "group": "N(C)(C), which leaves", "length_ang": 1.66, "bond_order": 0.86, "charge": -0.74, "hydrogen_bonds_accepted": 0}, {"atoms": "Si4–F5", "group": "F", "length_ang": 1.602, "bond_order": 0.64, "charge": -0.58, "hydrogen_bonds_accepted": 0, "angle_from_the_leaving_atom": 117}, {"atoms": "Si4–F6", "group": "F", "length_ang": 1.594, "bond_order": 0.65, "charge": -0.57, "hydrogen_bonds_accepted": 0, "angle_from_the_leaving_atom": 112}, {"atoms": "Si4–F7", "group": "F", "length_ang": 1.594, "bond_order": 0.65, "charge": -0.57, "hydrogen_bonds_accepted": 0, "angle_from_the_leaving_atom": 112}], "highest_filled_eV": -9.391, "lowest_empty_eV": 0.84}, "etchant_with_its_waters": {"molecules": "4 H₂O", "highest_filled_eV": -11.552}}, "mechanism": "associative: the centre takes a new group, and the bond breaks afterwards", "lowest_path_found": [{"point": "the reactants' complex", "molecules": "SiC₂H₆NF₃ + 4 H₂O", "free_energy_at_25_C_kJ_per_mol": {"ωB97M-V": 22.0, "PBE0-D3(BJ)": 20.8, "r²SCAN-D4": 18.2, "LC-ωPBE-D3(BJ)": 23.0, "CCSD(T)": 24.0, "ωB97M-V in C-PCM": 29.6}, "energy_without_thermal_terms_by_ωB97M-V_kJ_per_mol": -22.1, "centre": "Si4", "centre's_charge": 2.07, "centre's_neighbours": [{"atoms": "Si4–N2", "group": "N(C)(C), which leaves", "length_ang": 1.674, "bond_order": 0.82, "charge": -0.73, "hydrogen_bonds_accepted": 1}, {"atoms": "Si4–F5", "group": "F", "length_ang": 1.597, "bond_order": 0.65, "charge": -0.57, "hydrogen_bonds_accepted": 0, "angle_from_the_leaving_atom": 117}, {"atoms": "Si4–F6", "group": "F", "length_ang": 1.591, "bond_order": 0.66, "charge": -0.56, "hydrogen_bonds_accepted": 0, "angle_from_the_leaving_atom": 111}, {"atoms": "Si4–F7", "group": "F", "length_ang": 1.589, "bond_order": 0.66, "charge": -0.56, "hydrogen_bonds_accepted": 0, "angle_from_the_leaving_atom": 111}], "imaginary_modes_counted_as_real_per_cm": ["30i", "16i"]}, {"point": "saddle 1", "what": "Between the two ends of its descents, Si4–O10 forms.", "unstable_mode_per_cm": "61i", "that_mode_mostly_changes": ["Si4–O10"], "free_energy_at_25_C_kJ_per_mol": {"ωB97M-V": 38.7, "PBE0-D3(BJ)": 45.9, "r²SCAN-D4": 37.8, "LC-ωPBE-D3(BJ)": 44.8, "CCSD(T)": 43.8, "ωB97M-V in C-PCM": 42.2}, "energy_without_thermal_terms_by_ωB97M-V_kJ_per_mol": -9.8, "centre": "Si4", "centre's_charge": 2.02, "centre's_neighbours": [{"atoms": "Si4–N2", "group": "N(C)(C), which leaves", "length_ang": 1.688, "bond_order": 0.81, "charge": -0.72, "hydrogen_bonds_accepted": 1}, {"atoms": "Si4–F5", "group": "F", "length_ang": 1.615, "bond_order": 0.62, "charge": -0.59, "hydrogen_bonds_accepted": 0, "angle_from_the_leaving_atom": 104}, {"atoms": "Si4–F6", "group": "F", "length_ang": 1.6, "bond_order": 0.65, "charge": -0.57, "hydrogen_bonds_accepted": 0, "angle_from_the_leaving_atom": 121}, {"atoms": "Si4–F7", "group": "F", "length_ang": 1.592, "bond_order": 0.66, "charge": -0.56, "hydrogen_bonds_accepted": 0, "angle_from_the_leaving_atom": 116}, {"atoms": "Si4–O10", "group": "OH₂", "length_ang": 2.627, "bond_order": 0.12, "charge": -0.78, "hydrogen_bonds_accepted": 0, "angle_from_the_leaving_atom": 87}]}, {"point": "intermediate 1", "what": "an adduct", "molecules": "SiC₂H₈NOF₃ + 3 H₂O", "free_energy_at_25_C_kJ_per_mol": {"ωB97M-V": 24.0, "PBE0-D3(BJ)": 24.9, "r²SCAN-D4": 15.8, "LC-ωPBE-D3(BJ)": 22.5, "CCSD(T)": 32.0, "ωB97M-V in C-PCM": 29.6}, "energy_without_thermal_terms_by_ωB97M-V_kJ_per_mol": -27.8, "centre": "Si4", "centre's_charge": 1.97, "centre's_neighbours": [{"atoms": "Si4–N2", "group": "N(C)(C), which leaves", "length_ang": 1.737, "bond_order": 0.73, "charge": -0.71, "hydrogen_bonds_accepted": 1}, {"atoms": "Si4–F5", "group": "F", "length_ang": 1.684, "bond_order": 0.52, "charge": -0.64, "hydrogen_bonds_accepted": 0, "angle_from_the_leaving_atom": 94}, {"atoms": "Si4–F6", "group": "F", "length_ang": 1.645, "bond_order": 0.6, "charge": -0.6, "hydrogen_bonds_accepted": 0, "angle_from_the_leaving_atom": 121}, {"atoms": "Si4–F7", "group": "F", "length_ang": 1.684, "bond_order": 0.52, "charge": -0.64, "hydrogen_bonds_accepted": 0, "angle_from_the_leaving_atom": 96}, {"atoms": "Si4–O10", "group": "OH₂", "length_ang": 1.757, "bond_order": 0.54, "charge": -0.72, "hydrogen_bonds_accepted": 0, "angle_from_the_leaving_atom": 119}]}, {"point": "saddle 2", "what": "Between the two ends of its descents, H19 moves from O8 to O11.", "unstable_mode_per_cm": "335i", "that_mode_mostly_changes": ["O8–H19", "O11–H19"], "free_energy_at_25_C_kJ_per_mol": {"ωB97M-V": 28.9, "PBE0-D3(BJ)": 26.3, "r²SCAN-D4": 15.0, "LC-ωPBE-D3(BJ)": 25.0, "CCSD(T)": 40.4, "ωB97M-V in C-PCM": 35.9}, "energy_without_thermal_terms_by_ωB97M-V_kJ_per_mol": -17.6, "note": "By ωB97M-V, with the thermal terms, it lies under a neighbouring minimum, and so is no barrier from that side.", "centre": "Si4", "centre's_charge": 1.96, "centre's_neighbours": [{"atoms": "Si4–N2", "group": "N(C)(C), which leaves", "length_ang": 1.755, "bond_order": 0.69, "charge": -0.7, "hydrogen_bonds_accepted": 1}, {"atoms": "Si4–F5", "group": "F", "length_ang": 1.651, "bond_order": 0.6, "charge": -0.6, "hydrogen_bonds_accepted": 0, "angle_from_the_leaving_atom": 120}, {"atoms": "Si4–F6", "group": "F", "length_ang": 1.698, "bond_order": 0.5, "charge": -0.65, "hydrogen_bonds_accepted": 0, "angle_from_the_leaving_atom": 93}, {"atoms": "Si4–F7", "group": "F", "length_ang": 1.699, "bond_order": 0.51, "charge": -0.65, "hydrogen_bonds_accepted": 0, "angle_from_the_leaving_atom": 96}, {"atoms": "Si4–O8", "group": "OH", "length_ang": 1.712, "bond_order": 0.62, "charge": -0.81, "hydrogen_bonds_accepted": 1, "angle_from_the_leaving_atom": 118}], "other_changing_bonds": [{"atoms": "O8–H19", "length_ang": 1.272, "bond_order": 0.35}, {"atoms": "O11–H19", "length_ang": 1.151, "bond_order": 0.48}], "other_imaginary_modes_counted_as_real_per_cm": ["102i"]}, {"point": "intermediate 2", "what": "an adduct", "molecules": "SiC₂H₇NOF₃⁻ + H₃O⁺ + 2 H₂O", "free_energy_at_25_C_kJ_per_mol": {"ωB97M-V": 29.8, "PBE0-D3(BJ)": 27.5, "r²SCAN-D4": 17.5, "LC-ωPBE-D3(BJ)": 28.6, "CCSD(T)": 40.4, "ωB97M-V in C-PCM": 39.6}, "energy_without_thermal_terms_by_ωB97M-V_kJ_per_mol": -32.5, "centre": "Si4", "centre's_charge": 1.95, "centre's_neighbours": [{"atoms": "Si4–N2", "group": "N(C)(C), which leaves", "length_ang": 1.756, "bond_order": 0.7, "charge": -0.7, "hydrogen_bonds_accepted": 1}, {"atoms": "Si4–F5", "group": "F", "length_ang": 1.718, "bond_order": 0.48, "charge": -0.62, "hydrogen_bonds_accepted": 1, "angle_from_the_leaving_atom": 93}, {"atoms": "Si4–F6", "group": "F", "length_ang": 1.701, "bond_order": 0.51, "charge": -0.64, "hydrogen_bonds_accepted": 0, "angle_from_the_leaving_atom": 95}, {"atoms": "Si4–F7", "group": "F", "length_ang": 1.649, "bond_order": 0.59, "charge": -0.6, "hydrogen_bonds_accepted": 0, "angle_from_the_leaving_atom": 120}, {"atoms": "Si4–O11", "group": "OH", "length_ang": 1.703, "bond_order": 0.65, "charge": -0.86, "hydrogen_bonds_accepted": 1, "angle_from_the_leaving_atom": 120}]}, {"point": "saddle 3", "what": "Between the two ends of its descents, H21 moves from O11 to O9 and H22 moves from O9 to N2.", "unstable_mode_per_cm": "681i", "that_mode_mostly_changes": ["O9–H21", "O11–H21"], "free_energy_at_25_C_kJ_per_mol": {"ωB97M-V": 24.3, "PBE0-D3(BJ)": 19.2, "r²SCAN-D4": 6.2, "LC-ωPBE-D3(BJ)": 20.5, "CCSD(T)": 36.4, "ωB97M-V in C-PCM": 33.1}, "energy_without_thermal_terms_by_ωB97M-V_kJ_per_mol": -28.6, "note": "By ωB97M-V, with the thermal terms, it lies under a neighbouring minimum, and so is no barrier from that side.", "centre": "Si4", "centre's_charge": 1.96, "centre's_neighbours": [{"atoms": "Si4–N2", "group": "N(C)(C), which leaves", "length_ang": 1.775, "bond_order": 0.65, "charge": -0.68, "hydrogen_bonds_accepted": 1}, {"atoms": "Si4–F5", "group": "F", "length_ang": 1.718, "bond_order": 0.48, "charge": -0.62, "hydrogen_bonds_accepted": 1, "angle_from_the_leaving_atom": 91}, {"atoms": "Si4–F6", "group": "F", "length_ang": 1.646, "bond_order": 0.6, "charge": -0.6, "hydrogen_bonds_accepted": 0, "angle_from_the_leaving_atom": 119}, {"atoms": "Si4–F7", "group": "F", "length_ang": 1.701, "bond_order": 0.51, "charge": -0.64, "hydrogen_bonds_accepted": 0, "angle_from_the_leaving_atom": 95}, {"atoms": "Si4–O10", "group": "OH", "length_ang": 1.688, "bond_order": 0.68, "charge": -0.87, "hydrogen_bonds_accepted": 1, "angle_from_the_leaving_atom": 118}], "other_changing_bonds": [{"atoms": "N2–H22", "length_ang": 1.574, "bond_order": 0.2}, {"atoms": "O9–H21", "length_ang": 1.224, "bond_order": 0.41}, {"atoms": "O9–H22", "length_ang": 1.059, "bond_order": 0.62}, {"atoms": "O11–H21", "length_ang": 1.2, "bond_order": 0.43}]}, {"point": "intermediate 3", "what": "an adduct", "molecules": "SiC₂H₈NOF₃ + 3 H₂O", "free_energy_at_25_C_kJ_per_mol": {"ωB97M-V": -57.4, "PBE0-D3(BJ)": -53.1, "r²SCAN-D4": -62.3, "LC-ωPBE-D3(BJ)": -57.9, "CCSD(T)": -56.2, "ωB97M-V in C-PCM": -54.2}, "energy_without_thermal_terms_by_ωB97M-V_kJ_per_mol": -117.4, "centre": "Si4", "centre's_charge": 2.0, "centre's_neighbours": [{"atoms": "Si4–N2", "group": "NH(C)(C), which leaves", "length_ang": 1.982, "bond_order": 0.42, "charge": -0.48, "hydrogen_bonds_accepted": 0}, {"atoms": "Si4–F5", "group": "F", "length_ang": 1.629, "bond_order": 0.59, "charge": -0.6, "hydrogen_bonds_accepted": 0, "angle_from_the_leaving_atom": 87}, {"atoms": "Si4–F6", "group": "F", "length_ang": 1.675, "bond_order": 0.56, "charge": -0.63, "hydrogen_bonds_accepted": 0, "angle_from_the_leaving_atom": 177}, {"atoms": "Si4–F7", "group": "F", "length_ang": 1.631, "bond_order": 0.59, "charge": -0.6, "hydrogen_bonds_accepted": 0, "angle_from_the_leaving_atom": 87}, {"atoms": "Si4–O9", "group": "OH", "length_ang": 1.637, "bond_order": 0.75, "charge": -0.91, "hydrogen_bonds_accepted": 1, "angle_from_the_leaving_atom": 88}]}, {"point": "saddle 4", "what": "Between the two ends of its descents, Si4–N2 breaks, H22 moves from O10 to N2 and H24 moves from O11 to O10.", "unstable_mode_per_cm": "155i", "that_mode_mostly_changes": ["N2–H22"], "free_energy_at_25_C_kJ_per_mol": {"ωB97M-V": -13.6, "PBE0-D3(BJ)": -13.2, "r²SCAN-D4": -22.7, "LC-ωPBE-D3(BJ)": -9.0, "CCSD(T)": -10.1, "ωB97M-V in C-PCM": -12.5}, "energy_without_thermal_terms_by_ωB97M-V_kJ_per_mol": -58.2, "centre": "Si4", "centre's_charge": 2.11, "centre's_neighbours": [{"atoms": "Si4–N2", "group": "NH(C)(C), which leaves", "length_ang": 3.153, "bond_order": 0.05, "charge": -0.53, "hydrogen_bonds_accepted": 0}, {"atoms": "Si4–F5", "group": "F", "length_ang": 1.589, "bond_order": 0.65, "charge": -0.57, "hydrogen_bonds_accepted": 0, "angle_from_the_leaving_atom": 73}, {"atoms": "Si4–F6", "group": "F", "length_ang": 1.591, "bond_order": 0.65, "charge": -0.57, "hydrogen_bonds_accepted": 0, "angle_from_the_leaving_atom": 67}, {"atoms": "Si4–F7", "group": "F", "length_ang": 1.597, "bond_order": 0.64, "charge": -0.58, "hydrogen_bonds_accepted": 0, "angle_from_the_leaving_atom": 168}, {"atoms": "Si4–O11", "group": "OH", "length_ang": 1.584, "bond_order": 0.85, "charge": -0.93, "hydrogen_bonds_accepted": 1, "angle_from_the_leaving_atom": 82}], "other_changing_bonds": [{"atoms": "N2–H22", "length_ang": 2.43, "bond_order": 0}, {"atoms": "O10–H24", "length_ang": 1.482, "bond_order": 0.21}, {"atoms": "O11–H24", "length_ang": 1.04, "bond_order": 0.62}]}, {"point": "the products' complex", "molecules": "SiH₂O₂F₃⁻ + C₂H₈N⁺ + 2 H₂O", "free_energy_at_25_C_kJ_per_mol": {"ωB97M-V": -101.9, "PBE0-D3(BJ)": -99.1, "r²SCAN-D4": -107.7, "LC-ωPBE-D3(BJ)": -103.2, "CCSD(T)": -98.3, "ωB97M-V in C-PCM": -97.2}, "energy_without_thermal_terms_by_ωB97M-V_kJ_per_mol": -167.3, "centre": "Si4", "centre's_charge": 2.0, "centre's_neighbours": [{"atoms": "Si4–N2", "group": "NH₂(C)(C), which leaves", "length_ang": 3.877, "bond_order": 0, "charge": -0.33, "hydrogen_bonds_accepted": 0}, {"atoms": "Si4–F5", "group": "F", "length_ang": 1.702, "bond_order": 0.49, "charge": -0.63, "hydrogen_bonds_accepted": 1}, {"atoms": "Si4–F6", "group": "F", "length_ang": 1.641, "bond_order": 0.59, "charge": -0.61, "hydrogen_bonds_accepted": 0}, {"atoms": "Si4–F7", "group": "F", "length_ang": 1.711, "bond_order": 0.5, "charge": -0.66, "hydrogen_bonds_accepted": 0}, {"atoms": "Si4–O10", "group": "OH", "length_ang": 1.675, "bond_order": 0.68, "charge": -0.89, "hydrogen_bonds_accepted": 1}, {"atoms": "Si4–O11", "group": "OH", "length_ang": 1.674, "bond_order": 0.69, "charge": -0.89, "hydrogen_bonds_accepted": 1}]}], "barrier": {"at_25_C_kJ_per_mol": {"ωB97M-V": 43.8, "PBE0-D3(BJ)": 45.9, "r²SCAN-D4": 39.5, "LC-ωPBE-D3(BJ)": 48.9, "CCSD(T)": 46.1, "ωB97M-V in C-PCM": 42.2}, "range_over_the_methods_kJ_per_mol": 9.4, "that_range_as_percent_of_ωB97M-V's_barrier": 21, "by_ωB97M-V_it_runs": "from intermediate 3 to saddle 4", "its_parts_by_ωB97M-V_kJ_per_mol": {"energy_in_a_vacuum": 23.6, "the_continuum": 35.7, "zero_point_energy": -11.1, "thermal_enthalpy": 1.5, "minus_T_times_entropy": -5.9}, "the_same_rise_by_the_structures'_B3LYP-D4_kJ_per_mol": 45.7, "the_same_rise_in_repeats_kJ_per_mol": {"ωB97M-V/def2-QZVPPD": 41.9, "ωB97M-V by Psi4": 44.5}}, "rates": [{"celsius": 25, "barrier_by_ωB97M-V_kJ_per_mol": 43.8, "log10_of_the_rate_per_second_in_pure_water": {"ωB97M-V": 5.1, "PBE0-D3(BJ)": 4.8, "r²SCAN-D4": 5.9, "LC-ωPBE-D3(BJ)": 4.2, "CCSD(T)": 4.7, "ωB97M-V in C-PCM": 5.4}}, {"celsius": 80, "barrier_by_ωB97M-V_kJ_per_mol": 46.9, "log10_of_the_rate_per_second_in_pure_water": {"ωB97M-V": 5.9, "PBE0-D3(BJ)": 4.9, "r²SCAN-D4": 6.1, "LC-ωPBE-D3(BJ)": 5.0, "CCSD(T)": 5.2, "ωB97M-V in C-PCM": 5.4}}, {"celsius": 160, "barrier_by_ωB97M-V_kJ_per_mol": 58.8, "log10_of_the_rate_per_second_in_pure_water": {"ωB97M-V": 5.9, "PBE0-D3(BJ)": 5.0, "r²SCAN-D4": 6.0, "LC-ωPBE-D3(BJ)": 5.1, "CCSD(T)": 5.1, "ωB97M-V in C-PCM": 5.2}}], "another_path": {"mechanism": "associative: the centre takes a new group, and the bond breaks afterwards", "points": ["the reactants' complex", "saddle 1", "intermediate 1", "saddle 2", "intermediate 2", "saddle 3", "intermediate 3", {"point": "saddle 5", "what": "Between the two ends of its descents, Si4–O11 forms.", "unstable_mode_per_cm": "88i", "that_mode_mostly_changes": ["Si4–O11"], "free_energy_at_25_C_kJ_per_mol": {"ωB97M-V": -31.0, "PBE0-D3(BJ)": -20.2, "r²SCAN-D4": -32.6, "LC-ωPBE-D3(BJ)": -28.4, "CCSD(T)": -26.4, "ωB97M-V in C-PCM": -20.8}, "energy_without_thermal_terms_by_ωB97M-V_kJ_per_mol": -96.0, "centre": "Si4", "centre's_charge": 1.98, "centre's_neighbours": [{"atoms": "Si4–N2", "group": "NH(C)(C), which leaves", "length_ang": 1.971, "bond_order": 0.44, "charge": -0.48, "hydrogen_bonds_accepted": 0}, {"atoms": "Si4–F5", "group": "F", "length_ang": 1.676, "bond_order": 0.56, "charge": -0.62, "hydrogen_bonds_accepted": 0, "angle_from_the_leaving_atom": 171}, {"atoms": "Si4–F6", "group": "F", "length_ang": 1.636, "bond_order": 0.59, "charge": -0.59, "hydrogen_bonds_accepted": 0, "angle_from_the_leaving_atom": 89}, {"atoms": "Si4–F7", "group": "F", "length_ang": 1.629, "bond_order": 0.59, "charge": -0.6, "hydrogen_bonds_accepted": 0, "angle_from_the_leaving_atom": 93}, {"atoms": "Si4–O10", "group": "OH", "length_ang": 1.674, "bond_order": 0.69, "charge": -0.88, "hydrogen_bonds_accepted": 1, "angle_from_the_leaving_atom": 85}, {"atoms": "Si4–O11", "group": "OH₂", "length_ang": 2.848, "bond_order": 0.07, "charge": -0.8, "hydrogen_bonds_accepted": 0, "angle_from_the_leaving_atom": 81}]}, {"point": "intermediate 4", "what": "an adduct", "molecules": "SiC₂H₁₀NO₂F₃ + 2 H₂O", "free_energy_at_25_C_kJ_per_mol": {"ωB97M-V": -51.8, "PBE0-D3(BJ)": -41.4, "r²SCAN-D4": -56.4, "LC-ωPBE-D3(BJ)": -52.3, "CCSD(T)": -44.0, "ωB97M-V in C-PCM": -47.9}, "energy_without_thermal_terms_by_ωB97M-V_kJ_per_mol": -122.6, "centre": "Si4", "centre's_charge": 1.93, "centre's_neighbours": [{"atoms": "Si4–N2", "group": "NH(C)(C), which leaves", "length_ang": 1.968, "bond_order": 0.43, "charge": -0.47, "hydrogen_bonds_accepted": 0}, {"atoms": "Si4–F5", "group": "F", "length_ang": 1.679, "bond_order": 0.52, "charge": -0.64, "hydrogen_bonds_accepted": 0, "angle_from_the_leaving_atom": 93}, {"atoms": "Si4–F6", "group": "F", "length_ang": 1.698, "bond_order": 0.52, "charge": -0.64, "hydrogen_bonds_accepted": 0, "angle_from_the_leaving_atom": 87}, {"atoms": "Si4–F7", "group": "F", "length_ang": 1.695, "bond_order": 0.51, "charge": -0.65, "hydrogen_bonds_accepted": 0, "angle_from_the_leaving_atom": 88}, {"atoms": "Si4–O10", "group": "OH₂", "length_ang": 1.899, "bond_order": 0.41, "charge": -0.69, "hydrogen_bonds_accepted": 0, "angle_from_the_leaving_atom": 173}, {"atoms": "Si4–O11", "group": "OH", "length_ang": 1.717, "bond_order": 0.6, "charge": -0.89, "hydrogen_bonds_accepted": 1, "angle_from_the_leaving_atom": 96}]}, {"point": "saddle 6", "what": "Between the two ends of its descents, Si4–N2 breaks.", "unstable_mode_per_cm": "70i", "that_mode_mostly_changes": ["N2–Si4"], "free_energy_at_25_C_kJ_per_mol": {"ωB97M-V": -7.2, "PBE0-D3(BJ)": -0.8, "r²SCAN-D4": -12.3, "LC-ωPBE-D3(BJ)": -6.1, "CCSD(T)": 1.2, "ωB97M-V in C-PCM": 4.0}, "energy_without_thermal_terms_by_ωB97M-V_kJ_per_mol": -56.6, "centre": "Si4", "centre's_charge": 2.02, "centre's_neighbours": [{"atoms": "Si4–N2", "group": "NH(C)(C), which leaves", "length_ang": 3.357, "bond_order": 0.03, "charge": -0.53, "hydrogen_bonds_accepted": 0}, {"atoms": "Si4–F5", "group": "F", "length_ang": 1.686, "bond_order": 0.52, "charge": -0.64, "hydrogen_bonds_accepted": 0, "angle_from_the_leaving_atom": 86}, {"atoms": "Si4–F6", "group": "F", "length_ang": 1.673, "bond_order": 0.53, "charge": -0.64, "hydrogen_bonds_accepted": 0, "angle_from_the_leaving_atom": 87}, {"atoms": "Si4–F7", "group": "F", "length_ang": 1.635, "bond_order": 0.59, "charge": -0.61, "hydrogen_bonds_accepted": 0, "angle_from_the_leaving_atom": 175}, {"atoms": "Si4–O10", "group": "OH₂", "length_ang": 1.744, "bond_order": 0.54, "charge": -0.71, "hydrogen_bonds_accepted": 0, "angle_from_the_leaving_atom": 68}, {"atoms": "Si4–O11", "group": "OH", "length_ang": 1.662, "bond_order": 0.73, "charge": -0.92, "hydrogen_bonds_accepted": 0, "angle_from_the_leaving_atom": 72}], "other_imaginary_modes_counted_as_real_per_cm": ["45i", "28i"]}, "the products' complex"], "barrier_at_25_C_kJ_per_mol": {"ωB97M-V": 50.2, "PBE0-D3(BJ)": 52.3, "r²SCAN-D4": 50.0, "LC-ωPBE-D3(BJ)": 51.8, "CCSD(T)": 57.4, "ωB97M-V in C-PCM": 58.2}}, "net_reaction": {"about": "That bond's reaction with the neutral reagent, between separate molecules in the continuum with no explicit water, each at 1 mol/L but for water, which is pure. Against eight measured equilibria, ωB97M-V's net reactions are 28 kJ/mol (109%) too favourable for the four in which HF replaces a borate's OH, and 6 (47%) off on average for the rest.", "smiles": "CN(C)[Si](F)(F)F + O >> CNC + O[Si](F)(F)F", "free_energy_at_25_C_kJ_per_mol": {"ωB97M-V": -48.0, "PBE0-D3(BJ)": -46.5, "r²SCAN-D4": -52.1, "LC-ωPBE-D3(BJ)": -43.3, "CCSD(T)": -49.2, "ωB97M-V in C-PCM": -43.1}, "energy_without_thermal_terms_by_ωB97M-V_kJ_per_mol": -35.3}, "starts_in_the_search": 8770, "doubts": ["Some of these results are doubtful; see the notes after them."], "series": ["SiF₃ bound to N, in which what changes is the group that leaves", "SiF₃–N(CH₃)₂ with each etchant"], "structures_ang": {"the separate cluster": ["C -0.325 1.297 -0.690", "N -0.006 0.086 0.069", "C 1.265 0.148 0.796", "Si -0.873 -1.321 -0.084", "F -0.450 -2.320 -1.263", "F -0.768 -2.225 1.226", "F -2.416 -1.037 -0.366", "H -1.297 1.203 -1.193", "H 0.445 1.496 -1.456", "H -0.371 2.165 -0.011", "H 1.251 0.993 1.505", "H 1.438 -0.775 1.367", "H 2.110 0.291 0.101"], "the reactants' complex": ["C 0.124 -1.399 2.530", "N 0.440 -0.286 1.618", "C -0.111 1.008 2.052", "Si 1.809 -0.347 0.657", "F 3.216 -0.138 1.384", "F 1.940 -1.762 -0.058", "F 1.768 0.775 -0.468", "O -1.579 1.902 -1.282", "O 0.135 1.205 -3.316", "O -1.692 -0.730 -0.475", "O -0.215 -1.454 -2.698", "H 0.539 -1.220 3.536", "H 0.528 -2.344 2.143", "H -0.969 -1.500 2.615", "H 0.137 1.797 1.329", "H -1.208 0.933 2.118", "H 0.282 1.297 3.042", "H -1.676 0.981 -0.930", "H -1.137 2.393 -0.573", "H -0.263 1.465 -4.161", "H -0.477 1.555 -2.621", "H -1.028 -0.691 0.241", "H -1.188 -1.081 -1.250", "H 0.642 -1.829 -2.447", "H -0.018 -0.528 -2.987"], "saddle 1": ["C 1.076 0.954 -0.173", "N 0.870 -0.296 -0.915", "C 2.057 -0.675 -1.706", "Si -0.621 -0.917 -1.406", "F -0.341 -2.492 -1.633", "F -1.239 -0.571 -2.842", "F -1.755 -0.951 -0.289", "O 1.051 -1.710 1.663", "O -1.028 -0.265 2.805", "O -1.533 1.542 -1.266", "O -2.203 1.790 1.390", "H 0.250 1.140 0.521", "H 1.178 1.818 -0.850", "H 2.003 0.862 0.414", "H 2.921 -0.793 -1.033", "H 1.896 -1.628 -2.227", "H 2.300 0.100 -2.454", "H 0.849 -2.655 1.587", "H 1.063 -1.380 0.738", "H -0.283 -0.781 2.411", "H -0.710 0.009 3.678", "H -2.364 1.517 -1.763", "H -1.806 1.689 -0.326", "H -1.891 2.618 1.784", "H -1.740 1.076 1.894"], "intermediate 1": ["C 2.231 -0.167 0.469", "N 0.994 -0.889 0.150", "C 1.297 -2.194 -0.456", "Si -0.447 -0.681 1.097", "F -1.403 -1.624 0.081", "F -0.810 -1.700 2.338", "F 0.225 0.393 2.207", "O -1.123 3.053 1.474", "O 0.270 0.416 -2.295", "O -1.544 0.631 0.691", "O -2.323 0.854 -1.702", "H 2.021 0.870 0.756", "H 2.799 -0.648 1.287", "H 2.879 -0.150 -0.423", "H 1.922 -2.054 -1.355", "H 0.379 -2.713 -0.752", "H 1.859 -2.843 0.242", "H -1.961 0.678 -0.260", "H -0.627 3.093 2.308", "H -1.946 3.539 1.647", "H -1.426 0.673 -2.095", "H 0.517 -0.029 -1.440", "H -1.369 1.574 1.038", "H 0.488 -0.229 -2.984", "H -2.901 0.145 -2.023"], "saddle 2": ["C 1.504 -0.702 -2.070", "N 0.740 -0.730 -0.814", "C 1.313 -1.705 0.121", "Si -0.996 -0.474 -0.881", "F -1.888 -1.167 -2.085", "F -0.831 0.901 -1.863", "F -1.394 -1.796 0.109", "O -1.709 0.556 0.286", "O -2.563 -0.389 2.641", "O 1.664 1.667 0.258", "O -0.636 2.670 0.760", "H 2.562 -0.472 -1.861", "H 1.112 0.066 -2.747", "H 1.471 -1.678 -2.590", "H 2.388 -1.494 0.248", "H 1.214 -2.746 -0.238", "H 0.834 -1.632 1.105", "H -2.011 0.148 1.145", "H -1.212 1.705 0.511", "H -1.951 -1.036 3.027", "H -2.603 0.329 3.292", "H 1.336 0.787 -0.110", "H 2.172 1.444 1.053", "H -0.858 3.355 0.106", "H 0.342 2.394 0.598"], "intermediate 2": ["C 1.177 -0.695 1.652", "N -0.187 -0.648 1.100", "C -1.171 -0.644 2.193", "Si -0.544 -1.462 -0.414", "F 0.964 -1.007 -1.101", "F -2.081 -2.005 0.070", "F -0.091 -3.033 -0.622", "O -0.318 2.070 0.484", "O 1.922 1.019 -2.650", "O -0.451 1.815 -2.036", "O -1.276 -0.602 -1.688", "H 1.926 -0.614 0.859", "H 1.322 0.143 2.354", "H 1.357 -1.633 2.212", "H -1.197 -1.604 2.740", "H -2.179 -0.432 1.817", "H -0.903 0.145 2.915", "H -0.256 1.088 0.698", "H 0.508 2.460 0.810", "H 1.782 0.224 -2.091", "H 2.655 1.502 -2.237", "H 0.510 1.653 -2.344", "H -0.377 2.060 -1.029", "H -0.847 0.871 -1.999", "H -2.243 -0.673 -1.694"], "saddle 3": ["C 2.088 0.969 1.074", "N 1.168 -0.053 0.544", "C 1.932 -1.204 0.020", "Si -0.316 -0.430 1.443", "F -0.901 -1.394 0.147", "F -0.347 -1.787 2.375", "F 0.112 0.463 2.827", "O -2.609 -1.198 -1.986", "O 0.382 1.158 -1.656", "O -1.662 0.563 1.217", "O -2.009 1.305 -1.321", "H 1.537 1.874 1.359", "H 2.653 0.610 1.950", "H 2.810 1.240 0.287", "H 2.640 -0.855 -0.750", "H 1.259 -1.939 -0.435", "H 2.514 -1.700 0.817", "H -2.014 1.128 -0.336", "H -2.067 -1.449 -1.208", "H -3.505 -1.511 -1.785", "H -0.834 1.259 -1.560", "H 0.685 0.643 -0.782", "H -1.732 1.277 1.868", "H 0.587 0.576 -2.406", "H -2.374 0.454 -1.702"], "intermediate 3": ["C 0.829 -3.151 0.146", "N 0.315 -1.761 0.271", "C -0.374 -1.583 1.578", "Si 1.645 -0.348 -0.131", "F 1.945 -1.129 -1.529", "F 2.833 0.789 -0.455", "F 2.462 -0.866 1.183", "O -2.254 0.771 -0.682", "O 0.420 0.736 -0.062", "O -2.021 3.487 -1.104", "O 0.668 3.325 -0.615", "H 0.008 -3.862 0.318", "H 1.243 -3.304 -0.856", "H 1.611 -3.313 0.898", "H 0.355 -1.720 2.387", "H -0.804 -0.579 1.635", "H -1.171 -2.334 1.678", "H -2.768 0.554 0.110", "H -0.403 -1.647 -0.454", "H 0.622 1.699 -0.238", "H -1.312 0.658 -0.413", "H -2.205 2.522 -0.989", "H -2.242 3.680 -2.028", "H -0.292 3.494 -0.796", "H 0.888 3.881 0.148"], "saddle 4": ["C -1.034 -0.870 1.064", "N -1.544 -0.310 -0.183", "C -2.667 0.603 0.009", "Si 0.542 -0.657 -2.522", "F -0.694 0.142 -3.124", "F 0.010 -2.049 -1.966", "F 1.410 -1.081 -3.793", "O 2.788 -0.998 0.739", "O 2.036 1.239 2.167", "O 0.661 2.012 -0.030", "O 1.473 0.155 -1.531", "H -1.813 -1.387 1.663", "H -0.612 -0.068 1.690", "H -0.230 -1.589 0.850", "H -3.037 0.951 -0.968", "H -2.346 1.489 0.584", "H -3.515 0.146 0.560", "H -1.853 -1.074 -0.782", "H 2.286 -1.785 1.005", "H 2.325 0.383 1.767", "H 1.466 0.991 2.911", "H -0.264 1.738 0.083", "H 1.103 1.801 0.837", "H 1.133 0.932 -0.929", "H 2.375 -0.716 -0.102"], "the products' complex": ["C -1.852 2.296 -0.233", "N -0.684 1.393 -0.111", "C 0.567 2.049 0.335", "Si -0.216 -2.232 1.183", "F -0.832 -2.088 -0.397", "F -0.999 -3.666 1.336", "F 0.381 -2.404 2.778", "O 2.402 -0.775 -1.527", "O -0.173 -0.246 -2.379", "O -1.030 -0.827 1.597", "O 1.337 -2.232 0.559", "H -1.625 3.079 -0.968", "H -2.060 2.749 0.744", "H -2.717 1.708 -0.566", "H 0.403 2.501 1.322", "H 0.846 2.824 -0.390", "H 1.357 1.290 0.397", "H 2.026 -2.323 1.234", "H -0.907 0.616 0.550", "H 0.795 -0.365 -2.228", "H -0.512 0.915 -1.026", "H -0.553 -0.980 -1.860", "H -0.913 -0.565 2.523", "H 2.049 -1.331 -0.792", "H 2.911 -1.384 -2.082"], "saddle 5": ["C 1.013 -1.746 -0.502", "N -0.122 -0.963 0.066", "C -0.754 -1.724 1.177", "Si -1.309 -0.213 -1.318", "F -2.314 0.638 -2.355", "F -2.575 -0.462 -0.313", "F -1.248 -1.571 -2.216", "O 0.944 1.942 1.931", "O 2.305 1.552 -0.414", "O -0.013 0.780 -1.690", "O -1.488 1.883 0.602", "H 0.634 -2.707 -0.871", "H 1.475 -1.193 -1.326", "H 1.758 -1.925 0.286", "H 0.031 -2.069 1.865", "H -1.287 -2.592 0.769", "H -1.456 -1.079 1.715", "H -0.659 1.940 1.133", "H 0.294 -0.130 0.495", "H 1.528 1.836 1.139", "H 2.899 0.786 -0.391", "H 1.522 1.249 -0.930", "H -0.208 1.442 -2.370", "H -2.146 1.522 1.213", "H 1.177 2.805 2.306"], "intermediate 4": ["C -1.219 1.916 -1.385", "N -1.609 0.550 -0.952", "C -2.677 0.618 0.079", "Si -0.124 -0.681 -0.562", "F -0.481 -0.733 1.077", "F -1.210 -1.955 -0.842", "F 0.246 -0.660 -2.217", "O 2.373 0.797 2.069", "O 2.671 -1.874 1.789", "O 1.195 -2.028 -0.328", "O 1.045 0.532 -0.233", "H -0.792 2.458 -0.533", "H -0.474 1.849 -2.186", "H -2.106 2.451 -1.752", "H -2.285 1.117 0.973", "H -3.001 -0.396 0.339", "H -3.530 1.188 -0.315", "H 1.827 0.773 1.236", "H -2.033 0.103 -1.771", "H 2.649 -0.904 2.008", "H 3.601 -2.080 1.607", "H 1.788 -1.973 0.503", "H 0.839 -2.930 -0.369", "H 1.551 0.814 -1.006", "H 1.757 1.049 2.774"], "saddle 6": ["C -1.384 1.281 1.011", "N -0.333 1.604 0.060", "C -0.820 1.803 -1.296", "Si 2.001 -0.718 -0.596", "F 2.503 -0.477 0.995", "F 1.265 -0.927 -2.083", "F 3.069 -1.931 -0.842", "O -0.044 -1.579 2.577", "O -1.622 -1.973 -1.133", "O 0.556 -1.409 0.091", "O 2.580 0.762 -1.084", "H -1.822 0.298 0.768", "H -2.215 2.018 1.025", "H -0.965 1.221 2.028", "H -1.237 0.861 -1.688", "H 0.011 2.100 -1.955", "H -1.616 2.575 -1.374", "H 0.638 -2.027 3.103", "H 0.167 2.437 0.369", "H -1.496 -2.238 -2.059", "H -2.177 -1.177 -1.176", "H -0.285 -1.620 -0.451", "H 0.368 -1.442 1.095", "H 3.008 1.267 -0.379", "H -0.151 -0.708 2.993"]}, "notes_on_the_results": {"doubts": ["For saddle 2: a further imaginary mode of 102i cm⁻¹ remained, though it was pushed along that mode and relaxed again."]}, "run_times": ["search by a learned potential (OrbMol-v2) plus a model of solvation (25 atoms): 683 s on 32 vCPUs (Intel Xeon).", "convergence of saddles, with the descents to their ends, by B3LYP-D4 in C-PCM water, in PySCF, 7 runs (25 atoms): 283 to 622 s each on 8 vCPUs (AMD EPYC).", "relaxation of the lowest candidates by B3LYP-D4 in C-PCM water, in PySCF, 6 runs (25 atoms): 298 to 428 s each on 8 vCPUs (AMD EPYC, Intel Xeon).", "vibrations by B3LYP-D4 in C-PCM water, in PySCF, 12 runs (25 atoms): 432 to 816 s each on 16 vCPUs (AMD EPYC, Intel Xeon).", "search by a learned potential (OrbMol-v2) plus a model of solvation, 2 runs (12 to 13 atoms): 23 to 287 s each on 16 vCPUs (AMD EPYC).", "relaxation of the lowest candidates by B3LYP-D4 in C-PCM water, in PySCF, 5 runs (3 to 13 atoms): 16 to 133 s each on 4 vCPUs (AMD EPYC, Intel Xeon).", "vibrations by B3LYP-D4 in C-PCM water, in PySCF, 5 runs (3 to 13 atoms): 7 to 306 s each on 4 vCPUs (AMD EPYC, Intel Xeon).", "search by a learned potential (OrbMol-v2) plus a model of solvation, 3 runs (3 to 10 atoms): 10 to 93 s each on 4 vCPUs (AMD EPYC).", "def2-TZVPD single points in PySCF, in four functionals in SMD water, and in ωB97M-V also in C-PCM and a vacuum, 17 runs (3 to 25 atoms): 18 to 926 s each on 4 vCPUs (AMD EPYC, Intel Xeon).", "ωB97M-V/def2-QZVPPD single point in SMD water, in PySCF, 12 runs (25 atoms): 177 to 274 s each on 16 vCPUs (AMD EPYC, Intel Xeon).", "ωB97M-V/def2-QZVPPD single point in SMD water, in PySCF, 2 runs (12 to 13 atoms): 51 to 120 s each on 4 vCPUs (Intel Xeon)."]}